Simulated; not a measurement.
{"formula": "Y3AgO6", "space_group": "P-1", "property": "dielectric response", "method": {"name": "r²SCAN perturbation theory, at 0 K", "program": "dft", "known_error": "In our tests against measurements, in r²SCAN, electronic permittivities over 5, in transition metals' compounds, were typically 16% too high (12 crystals), and static ones under 20 in those compounds were 13% off (10, mostly measured at room temperature)."}, "notes": ["In our tests on crystals that have gaps under 1.5 eV and no Pb or Bi, the electronic permittivity was up to 40% off.", "The indices and the reflectance, at normal incidence, hold well below the gap and above the vibrations, and the polarisability is by Clausius and Mossotti's relation. A single permittivity is a mean over directions, and the single index and the reflectance follow from the mean electronic permittivity. The principal indices are listed lowest first, and the birefringence is their spread.", "Tensors have x along a and y in the plane of a and b, and a Born tensor is that of the atom at its site's listed position, with a row for each direction of the field. An element's sites are numbered in the structure's order.", "The listed frequencies are harmonic, at Γ and transverse, with each degenerate set given once. Stability away from Γ wasn't calculated.", "The remaining notes are on the crystal's structure and ground state.", "In our tests on oxides and fluorides of Cu or Ag that is beyond divalent, the gap in r²SCAN was typically 45 to 65% narrower than HSE06's, which may itself be too wide."], "caution": "Some of these results are doubtful; see the notes after them.", "values": {"static_permittivity": 15.5, "electronic_permittivity": 5.18, "ionic_permittivity": 10.3, "refractive_index": 2.28, "principal_refractive_indices": [1.986, 2.337, 2.475], "birefringence": 0.488, "reflectance_below_the_gap": 0.152, "electronic_polarisability_Å3_per_formula_unit": 18.7, "static_permittivity_tensor": [[12.3, 0.3, -1.1], [0.3, 17.1, 2.1], [-1.1, 2.1, 17.1]], "electronic_permittivity_tensor": [[4.45, 0.13, -0.71], [0.13, 6.11, 0.04], [-0.71, 0.04, 4.96]], "born_charges_e": [{"site": "Ag", "mean": 1.91, "tensor": [[1.25, 0.08, -0.62], [0.15, 2.8, 0.35], [-0.77, 0.43, 1.67]]}, {"site": "Y1", "mean": 3.93, "tensor": [[4.17, 0.39, -0.57], [0.02, 3.2, -0.29], [0.02, -1.0, 4.42]]}, {"site": "Y2", "mean": 4.01, "tensor": [[3.58, -0.13, 0.1], [0.09, 4.7, -0.07], [0, 0.49, 3.76]]}, {"site": "O1", "mean": -2.2, "tensor": [[-1.91, 0.18, 0.28], [0.3, -2.43, -0.39], [0.26, -0.27, -2.24]]}, {"site": "O2", "mean": -2.1, "tensor": [[-1.96, -0.34, -0.06], [-0.59, -2.63, 0.61], [0.04, 0.32, -1.71]]}, {"site": "O3", "mean": -2.64, "tensor": [[-2.41, 0.06, 0.29], [0.11, -2.64, -0.18], [0.08, -0.26, -2.86]]}], "infrared_active_frequencies_cm-1": [104, 124, 154, 172, 203, 267, 296, 318, 331, 360, 372, 435, 461, 552, 617], "permittivity_that_each_adds": [1.9, 0.27, 0.12, 0.58, 0.48, 0.37, 1.32, 1.56, 1.54, 0.16, 0.23, 0.61, 0.77, 0.3, 0.09], "other_optical_frequencies_cm-1": [142, 173, 228, 277, 298, 356, 365, 395, 441, 525, 594, 604], "highest_polar_longitudinal_frequency_cm-1": 655}, "structure": {"cell": {"a": 3.565, "b": 5.534, "c": 7.016, "alpha": 90.11, "beta": 102.85, "gamma": 91.29}, "sites": [["Ag", "1a", 0, 0, 0], ["Y", "1b", 0, 0, 0.5], ["Y", "2i", 0.3862, 0.4685, 0.2351], ["O", "2i", 0.1296, 0.8002, 0.7879], ["O", "2i", 0.1662, 0.3134, 0.8935], ["O", "2i", 0.4773, 0.7436, 0.4714]], "relaxed_in": "r²SCAN", "starting_structure": "a guess, made by putting other elements into another crystal's structure, and relaxing or resizing it with learned potentials"}, "ground_state": {"method": "r²SCAN", "program": "dft", "energy_above_hull_meV_per_atom": 0, "magnetic_order": "none"}, "notes_on_the_results": {"notes": ["The k-mesh may be coarse for the vibrations. It wasn't refined further, since a small error in their forces would change the static permittivity by under 4%.", "Of the 10.3 that the ions add to the mean permittivity, 1.90 comes from the vibration at 104 cm⁻¹ (kinetic energy 63% Y, 23% O and 14% Ag), 1.56 from that at 318 cm⁻¹ (77% O and 21% Y) and 1.54 from that at 331 cm⁻¹ (83% O and 14% Y). The polar vibrations' mean frequency, weighted by what each adds and taken over inverse squares, is 188 cm⁻¹.", "The lowest optical vibration's kinetic energy is 63% Y, 23% O and 14% Ag, and the highest one's 89% O and 11% Ag.", "The structure's symmetry forbids piezoelectricity."]}, "run_times": {"this_property": ["r²SCAN DFPT Γ-point phonons, permittivity and Born charges with their ground state (10 atoms, 108 k-points, further k-points of its own for the field's response): 37 s on 16 vCPUs (AMD EPYC)."]}}